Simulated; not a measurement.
{"formula": "Hf3Zn2Ga4", "space_group": "C2/m", "property": "Bader charges", "method": {"name": "r²SCAN, with Bader's analysis of the density", "program": "our DFT code", "known_error": "In our tests on over 100 crystals, our DFT code's and VASP's mean charges of an element differed by 0.01 e in the median, and by about 0.3 e at most, in perchlorates, where our DFT code's match a calculation with all the electrons."}, "notes": ["A Bader charge is not an oxidation state: in a salt it's usually smaller, and in an alloy it also counts how the atoms share the space.", "Our own script averages the atoms' charges, and gives any maximum of the density on a bond between two like atoms of a non-metal or metalloid to those atoms.", "Electrons between the atoms, as in an electride, count as an atom's unless the density has a maximum there.", "The values leave out spin–orbit coupling."], "structure": {"cell": {"a": 9.768, "b": 4.248, "c": 8.016, "beta": 115.46}, "sites": [["Hf", "2a", 0, 0, 0], ["Hf", "4i", 0.3374, 0, 0.3296], ["Zn", "4i", 0.3826, 0, 0.7155], ["Ga", "4i", 0.0651, 0, 0.3954], ["Ga", "4i", 0.2855, 0, 0.9483]], "relaxed_in": "r²SCAN", "starting_structure": "a calculated one from the Alexandria database"}, "values": {"mean_charges_e": {"Hf": 1.31, "Zn": -0.47, "Ga": -0.75}, "mean_basin_volumes_Å3": {"Hf": 15.4, "Zn": 15.6, "Ga": 18.2}}, "ground_state": {"method": "r²SCAN", "program": "our DFT code", "energy_above_hull_meV_per_atom": 48, "magnetic_order": "none"}, "run_times": {"this_property": ["Our DFT code, r²SCAN single point with Bader charges (9 atoms, 576 k-points): 9 s on 16 vCPUs (AMD EPYC)."]}}